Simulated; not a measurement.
{"formula": "Ba2GdNbO6", "space_group": "Fm-3m", "property": "Bader charges", "method": {"name": "r²SCAN, with Bader's analysis of the density", "program": "our DFT code", "known_error": "In our tests on over 100 crystals, our DFT code's and VASP's mean charges of an element differed by 0.01 e in the median, and by about 0.3 e at most, in perchlorates, where our DFT code's match a calculation with all the electrons."}, "notes": ["A Bader charge is not an oxidation state: in a salt it's usually smaller, and in an alloy it also counts how the atoms share the space.", "Our own script averages the atoms' charges, and gives any maximum of the density on a bond between two like atoms of a non-metal or metalloid to those atoms.", "The remaining notes are on the crystal's structure and ground state.", "A measured crystal that otherwise matches it is reported with a distortion to a lower symmetry, which the calculated one lacks.", "In a wide-gap oxide of Ti, V, Nb, Ta, Mo or W, the gap in r²SCAN is typically 0 to 15% below the measured edge of absorption, by our tests.", "r²SCAN can choose the wrong magnetic order, or give one to a crystal that really has none."], "caution": "The crystal's structure or ground state is in some doubt; see the notes after the results.", "values": {"mean_charges_e": {"Ba": 1.59, "Gd": 2.11, "Nb": 2.87, "O": -1.36}, "mean_basin_volumes_Å3": {"Ba": 23.5, "Gd": 13.7, "Nb": 8.7, "O": 14.2}}, "structure": {"cell": {"a": 8.521}, "sites": [["Ba", "8c", 0.25, 0.25, 0.25], ["Gd", "4a", 0, 0, 0], ["Nb", "4b", 0.5, 0.5, 0.5], ["O", "24e", 0.2659, 0, 0]], "relaxed_in": "r²SCAN", "starting_structure": "a calculated one from the Materials Project"}, "ground_state": {"method": "r²SCAN", "program": "our DFT code", "energy_above_hull_meV_per_atom": 5, "magnetic_order": "ferromagnetic", "kind_of_order_is_decided_in_this_method": false}, "notes_on_the_results": {"notes": ["The remaining notes are on the crystal's structure and ground state.", "The crystal lies 5 meV per atom above another structure of this formula, a measured one (COD 1528500) in space group I4/m.", "The magnetic order is undecided, since the lowest states are too close to rank with confidence.", "The gap depends on the order: in r²SCAN and on the same k-points, another state, with opposed spins and no net moment, has a gap that is 0.23 eV wider."]}, "run_times": {"this_property": ["Our DFT code, r²SCAN single point with Bader charges (10 atoms, 6×6×6 k-mesh, spin-polarised): 18 s on 4 vCPUs (AMD EPYC)."]}}